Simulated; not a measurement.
{"formula": "Ti3FeAs2", "space_group": "P-4m2", "property": "magnetic ground state among collinear orders", "method": {"name": "r²SCAN", "program": "dft", "known_error": "On metals of V to Ni other than oxides and halides in our tests, it told rightly whether a magnet has a net moment or is an antiferromagnet in 82 of 96, made strong magnets' net moments 14% too large on average, and gave moments to 13 of 22 that have no magnetic order. Its competing phases and elements may have used any of our builds. Put on one zero, their energies agreed within 0.13 meV per atom in nine of ten, but about one magnetic run in fifty ended in another state."}, "notes": ["The moments are spins alone, and a site's is that within a sphere whose radius is about 0.4 of its atom's shortest bond.", "A label such as Ti2 counts that element's sites, in the structure's order.", "r²SCAN puts the magnetic metals Cr, Fe and Co too low in energy beside many of their compounds, so one that has been made can seem unstable, most of all where that element is among its competing phases.", "Plain r²SCAN's moments in the antiferromagnetic metals that we tested were about right where the measured ones are large, but 1 to 2 μB too high where those are about 2 μB or less. Plain r²SCAN also gives moments, small or large, to many metals that have no magnetic order."], "caution": "Some of these results are doubtful; see the notes after them.", "values": {"magnetic_order": "antiferromagnetic", "kind_of_order_is_decided_in_this_method": true, "net_moment_μB_per_formula_unit": 0.0, "site_moments_μB": {"Ti2": [0.04, -0.04, 0.0], "Fe": [2.35, -2.35]}, "list_of_orders": [{"order": "spins opposed in half of the Fe–Fe pairs at 3.64 Å and all at 6.85 Å", "energy_meV_per_magnetic_atom": -64}, {"order": "the ground state's order (spins opposed in half of the Fe–Fe pairs at 3.64 Å and none at 6.85 Å)", "energy_meV_per_magnetic_atom": -64}, {"order": "spins opposed in all of the Fe–Fe pairs at 3.64 Å and all at 6.85 Å", "energy_meV_per_magnetic_atom": -32}, {"order": "parallel spins", "energy_meV_per_magnetic_atom": 0}]}, "structure": {"cell": {"a": 3.638, "c": 6.848}, "sites": [["Ti", "1a", 0, 0, 0], ["Ti", "2g", 0, 0.5, 0.3536], ["Fe", "1b", 0.5, 0.5, 0], ["As", "2g", 0, 0.5, 0.7315]], "relaxed_in": "r²SCAN", "starting_structure": "a calculated one, made by putting other elements into a structure from the Materials Project or the Crystallography Open Database and relaxing it with the learned potential PET-OMat"}, "ground_state": {"method": "r²SCAN", "program": "dft", "energy_above_hull_meV_per_atom": 45}, "notes_on_the_results": {"notes": ["By their coarse meshes of k-points, the list's energies can be several meV off.", "Spins are opposed in half of the Fe–Fe pairs at 3.64 Å and in all at 5.14 Å. The spins form alternating (100) layers, 3.6 Å apart.", "This is the lowest state found from seven collinear starts. The list's distances and energies, per Fe, are from rougher runs with fewer k-points, on the structure relaxed from parallel spins. With the two compared states relaxed and with the full k-points, this state lies 71 meV per Fe below parallel spins. The order that is lowest in the list has no final run to set against this one, so the pattern of the opposed spins is in doubt. The list leaves out further states, from +2.9 up.", "In its magnetic order, a distortion strains the crystal by up to 1.4%, which is averaged out in the structure that is given."]}}